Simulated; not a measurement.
{"formula": "AgPtO2", "space_group": "P2/m", "property": "elastic stiffness", "method": {"name": "r²SCAN, from the stresses under strains of about 1% with the atoms relaxed, at 0 K", "program": "dft", "known_error": "In our tests of r²SCAN on semiconductors and insulators without moments, the bulk modulus was typically 6% from the measured one (167 crystals), and the shear modulus 4%, mostly too high (57)."}, "notes": ["The constants are the independent ones, in Voigt's notation, with x along a and y in the plane of a and b.", "The first three moduli are a polycrystal's, as Hill's means of Reuss's and Voigt's bounds, and they give the sound speeds and the Debye temperature. The hydrostatic bulk modulus is a single crystal's, in the limit of zero pressure. The minimum conductivity is Cahill's estimate of what vibrations alone would carry in the same solid fully disordered, at high temperature, and isn't the crystal's.", "An elastically stable crystal can still have unstable vibrations.", "The values leave out spin–orbit coupling.", "The remaining notes are on the crystal's structure and ground state.", "r²SCAN puts Cu's and Ag's filled d levels too high, so such a compound's gap is typically 0.8 to 1.5 eV too narrow, and can close."], "caution": "Some of these results are doubtful; see the notes after them.", "values": {"bulk_modulus_GPa": 141, "shear_modulus_GPa": 36.7, "young_modulus_GPa": 101, "poisson_ratio": 0.38, "elastically_stable": true, "elastic_constants_GPa": {"C11": 175, "C12": 84.7, "C13": 119, "C22": 260, "C23": 108, "C33": 235, "C44": 42.5, "C55": 37.3, "C66": 21.3, "C15": 4.9, "C25": 5.5, "C35": -14.2, "C46": -16.9}, "density_g_per_cm3": 10.2, "hydrostatic_bulk_modulus_GPa": 139, "bulk_modulus_bounds_GPa": [139, 144], "shear_modulus_bounds_GPa": [29.3, 44.0], "universal_anisotropy_index": 2.6, "bulk_over_shear_modulus": 3.85, "young_moduli_along_x_y_z_GPa": [107, 200, 133], "linear_compressibilities_along_x_y_z_per_TPa": [3.81, 2.04, 1.36], "longitudinal_sound_speed_km_per_s": 4.31, "transverse_sound_speed_km_per_s": 1.89, "mean_sound_speed_km_per_s": 2.14, "debye_temperature_K": 267, "minimum_lattice_thermal_conductivity_W_per_m_K": 0.79}, "structure": {"cell": {"a": 6.244, "b": 3.091, "c": 6.358, "beta": 117.71}, "sites": [["Ag", "1a", 0, 0, 0], ["Ag", "1c", 0, 0, 0.5], ["Pt", "1d", 0.5, 0, 0], ["Pt", "1h", 0.5, 0.5, 0.5], ["O", "2m", 0.2666, 0, 0.3667], ["O", "2n", 0.4119, 0.5, 0.769]], "relaxed_in": "r²SCAN", "starting_structure": "a calculated one from the Materials Project"}, "ground_state": {"method": "r²SCAN", "program": "dft", "energy_above_hull_meV_per_atom": 23, "magnetic_order": "none"}, "notes_on_the_results": {"notes": ["The crystal is so anisotropic that its polycrystal's shear modulus, and what follows from that, is only a rough guide.", "The remaining notes are on the crystal's structure and ground state.", "Learned potentials relaxed some other structures of this formula and put them higher, and DFT didn't calculate them, so one may still be lower."]}, "run_times": {"this_property": ["r²SCAN relaxation in a fixed cell for the elastic constants, 7 runs (8 atoms, 480 k-points): from 11 s to 53 s (both of those: 4 steps) on 16 vCPUs, summing to 2.4 min.", "r²SCAN relaxation in a fixed cell for the elastic constants, 2 runs (8 atoms, 480 k-points): 18 s (1 step) and 37 s (4 steps) on 4 vCPUs.", "Together these used 41 vCPU-minutes."]}}